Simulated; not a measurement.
{"formula": "La8Cu2Au", "space_group": "C2/m", "property": "relaxed structure and formation energy", "method": {"name": "r²SCAN", "program": "dft", "known_error": "On alloys and other crystals with few anions or none in our tests, it missed measured formation enthalpies by 0.05 eV per atom and volumes by 1.5% on average. Its competing phases and elements may have used any of our builds. Put on one zero, their energies agreed within 0.13 meV per atom in nine of ten, but about one magnetic run in fifty ended in another state."}, "notes": ["A learned potential took the relaxation's first steps, and DFT finished it. No distortion of lower symmetry was looked for, except any that an order of spins or orbitals brings, so the crystal may be unstable against one.", "The values with spin–orbit coupling rest on a further run, with no atom moved. All the others leave it out.", "The hull is built from a list of measured and predicted phases of these elements, in the same method. Most of those were relaxed by a learned potential and then loosely by DFT, which in a few left the potential's cell as it was.", "In our tests the cohesive energies of 22 transition metals missed by 0.4 eV per atom on average, and a compound carries its elements' errors in proportion.", "The states at the Fermi level are averaged over about 0.1 eV.", "A label such as La1 counts that element's sites, in the structure's order.", "The formation energy is relative to double hcp La, fcc Cu and fcc Au.", "Our list of phases has no other structure of this formula, so none was compared."], "structure": {"cell": {"a": 18.831, "b": 5.284, "c": 7.08, "beta": 107.72}, "sites": [["La", "4i", 0.0891, 0, 0.4699], ["La", "4i", 0.1745, 0, 0.0043], ["La", "4i", 0.3032, 0, 0.6484], ["La", "4i", 0.4718, 0, 0.2168], ["Cu", "4i", 0.3242, 0, 0.258], ["Au", "2a", 0, 0, 0]], "relaxed_in": "r²SCAN", "before_relaxation": {"source": "a calculated one from the Alexandria database", "space_group": "C2/m", "cell": {"a": 18.875, "b": 5.294, "c": 7.091, "beta": 108.14}, "sites": [["La", "4i", 0.0908, 0, 0.4727], ["La", "4i", 0.1742, 0, 0.0044], ["La", "4i", 0.3022, 0, 0.6529], ["La", "4i", 0.474, 0, 0.2195], ["Cu", "4i", 0.3259, 0, 0.2624], ["Au", "2a", 0, 0, 0]]}}, "values": {"formation_energy_eV_per_atom": -0.213, "energy_above_hull_meV_per_atom": 23, "cohesive_energy_eV_per_atom": 4.09, "band_gap_eV": 0.0, "states_at_fermi_level_per_eV_per_atom": 0.79, "unenhanced_sommerfeld_coefficient_mJ_per_K2_per_mol_of_atoms": 1.86, "density_g_per_cm3": 7.1, "volume_Å3_per_atom": 30.5, "magnetic_order": "none", "formation_energy_with_spin_orbit_eV_per_atom": -0.217, "band_gap_with_spin_orbit_eV": 0.0, "states_at_fermi_level_with_spin_orbit_per_eV_per_atom": 0.78, "dimensions_of_bonding": 3, "is_polar": false, "nearest_neighbours_Å": {"La–Cu": 2.84, "La–Au": 3.18}, "neighbours": {"La1": "1 Au at 3.24 Å, 2 Cu at 3.38 Å and 10 La at 3.51 to 4.08 Å", "La2": "3 Cu (1 at 2.84 and 2 at 3.23 Å), 1 Au at 3.28 Å and 9 La at 3.55 to 4.08 Å", "La3": "3 Cu (1 at 2.91 and 2 at 3.76 Å) and 9 La at 3.55 to 4.05 Å", "La4": "1 Cu at 2.88 Å, 2 Au at 3.18 Å and 8 La at 3.54 to 3.84 Å", "Cu": "9 La at 2.84 to 3.76 Å", "Au": "8 La (4 at 3.18, 2 at 3.24 and 2 at 3.28 Å) [cube]"}, "energy_above_that_mixture_meV_per_atom": 23}, "notes_on_the_results": {"notes": ["No lower state came from starting with parallel or opposed spins."]}, "run_times": {"relaxation_and_ground_state": ["The learned potential PET-MAD, first guess at the structure, which DFT may not use (11 atoms): 10 s on 4 vCPUs (Intel Xeon).", "r²SCAN single point, 2 runs (11 atoms): 35 s (120 k-points, light settings) and 2.2 min (36 k-points, spin-polarised) on 4 vCPUs (Intel Xeon).", "r²SCAN single point, 12 runs (11 atoms): from 10 s to 50 s (both of those: 120 k-points, spin-polarised, light settings) on 16 vCPUs, summing to 4.1 min.", "r²SCAN relaxation (11 atoms, 120 k-points, 8 steps): 42 s on 16 vCPUs (Intel Xeon).", "r²SCAN single point with band energies (11 atoms, 144 k-points, bands at 233 k-points): 17 s on 16 vCPUs (AMD EPYC).", "r²SCAN single point with density of states (11 atoms, 72 k-points, 576-point k-mesh for the density of states): 23 s on 16 vCPUs (Intel Xeon).", "r²SCAN+SOC single point with density of states (11 atoms, 72 k-points, 576-point k-mesh for the density of states): 60 s on 16 vCPUs (AMD EPYC).", "Together these used 1.9 vCPU-hours."]}}